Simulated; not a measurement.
{"formula": "YSb", "space_group": "Fm-3m", "property": "surface energy and work function", "of": {"face": "(1 1 0)", "termination": "half a plane of YSb, with YSb at 2.19 Å beneath it as cut"}, "method": {"name": "r²SCAN+rVV10 on a slab", "program": "dft", "known_error": "In our r²SCAN tests, work functions were 0.2 eV too low on average and up to 0.7 (37 faces of 16 crystals), and five elements' mean surface energies within 21% of measurement; compounds' are untested."}, "notes": ["The surface stress is rough: in our test on one face of a metal, it went from 0.8 to 1.9 N/m with the mesh and the thickness.", "The cut leaves half of one plane on each side, and a face that ends in a whole plane can have very different values.", "The cut breaks 14.8 Y–Sb (3.09 Å) bonds per nm², for the two new faces together.", "The slab is bare and stoichiometric. A learned potential (PET-OMat) chose its cut and starting positions, from which r²SCAN+rVV10 relaxed it. A reconstruction may have been missed, and no other thickness was tried.", "The values leave out spin–orbit coupling."], "values": {"surface_energy_J_per_m2": 1.09, "work_function_eV": 4.15, "tensile_surface_stress_averaged_over_directions_N_per_m": 0.7, "outer_atoms_move_out_from_slab_middle_A": {"Y": -0.28, "Sb": 0.07}}, "structure": {"cell": {"a": 6.183}, "sites": [["Y", "4a", 0, 0, 0], ["Sb", "4b", 0.5, 0.5, 0.5]], "relaxed_in": "r²SCAN+rVV10", "starting_structure": "a measured one from the Crystallography Open Database", "slab": {"atoms": 28, "thickness_A": 15.3, "surface_cell": {"a": 6.18, "b": 8.74, "gamma": 90.0}}}, "ground_state": {"method": "r²SCAN+rVV10", "program": "dft", "energy_above_hull_meV_per_atom": 0, "magnetic_order": "none"}, "notes_on_the_results": {"notes": ["Another cut of this face gives 1.31 J/m²."]}, "run_times": {"this_property": ["The learned potential PET-OMat, first guess at the structure, which DFT may not use (2 atoms): 6 s on 4 vCPUs (Intel Xeon).", "The learned potential PET-OMat, screening and relaxations of candidate slabs, 3 runs (at most 112 atoms): from 20 s (1 face) to 31 s (8 faces) on 16 vCPUs (AMD EPYC), summing to 73 s.", "r²SCAN+rVV10 relaxation in a fixed cell, 5 runs (cell with vacuum): from 9 s (10 atoms, 81 k-points, 4 steps) to 25 s (28 atoms, 30 k-points, 4 steps) on 16 vCPUs (AMD EPYC), summing to 86 s.", "r²SCAN+rVV10 single point, 5 runs: from 23 s (10 atoms, 169 k-points, cell with vacuum) to 56 s (4 atoms, 1,890 k-points) on 4 vCPUs (AMD EPYC), summing to 3.0 min.", "r²SCAN+rVV10 single point, 4 runs (cell with vacuum): from 16 s (14 atoms, 117 k-points) to 31 s (28 atoms, 63 k-points) on 16 vCPUs (AMD EPYC), summing to 93 s.", "Together these used 80 vCPU-minutes.", "These runs were for 5 cuts of its faces together."]}}